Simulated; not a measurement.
{"formula": "KZr(HPO4)(PO4)", "space_group": "P2/c", "property": "band gap under pressure", "method": {"name": "r²SCAN, from cells of slightly less and more volume with the shape and atoms relaxed, at 0 K", "program": "dft", "known_error": "In our tests of r²SCAN on nine mostly stiff crystals without moments, the gap's dE/d ln V was on average 1.0 eV from the measured one and its dE/dP 7 meV per GPa, though a soft crystal's error per GPa can be many times that."}, "notes": ["The remaining notes are on the crystal's structure and ground state.", "The gap in r²SCAN is typically 20 to 30% too narrow, by our tests."], "structure": {"cell": {"a": 9.278, "b": 5.382, "c": 16.589, "beta": 114.28}, "sites": [["K", "2e", 0, 0.0244, 0.25], ["K", "2f", 0.5, 0.9381, 0.25], ["Zr", "4g", 0.2527, 0.2256, 0.4982], ["H", "4g", 0.2528, 0.4634, 0.2425], ["P", "4g", 0.1627, 0.2733, 0.111], ["P", "4g", 0.3347, 0.2747, 0.8847], ["O", "4g", 0.0126, 0.2408, 0.4098], ["O", "4g", 0.1942, 0.4925, 0.5698], ["O", "4g", 0.2263, 0.0418, 0.0839], ["O", "4g", 0.254, 0.296, 0.7846], ["O", "4g", 0.2548, 0.2913, 0.2142], ["O", "4g", 0.2639, 0.0554, 0.9161], ["O", "4g", 0.3126, 0.4857, 0.4285], ["O", "4g", 0.4874, 0.2223, 0.5865]], "relaxed_in": "r²SCAN", "starting_structure": "a calculated one from the Materials Project"}, "values": {"gap_slope_with_pressure_meV_per_GPa": null, "gap_slope_with_log_volume_eV": null, "least_direct_gap_slope_with_log_volume_eV": null, "hydrostatic_bulk_modulus_GPa": null}, "ground_state": {"method": "r²SCAN", "program": "dft", "energy_above_hull_meV_per_atom": 5, "band_gap_eV": 5.0, "magnetic_order": "none"}, "notes_on_the_results": {"notes": ["Under pressure the structure rearranges, with atoms moving by up to 0.14 Å, so the numbers that follow may be far off, and don't count as results. With 2% less and more volume (steps of 0.02 in ln V), and the shape and atoms relaxed, the pressure changes by +0.78 and −1.09 GPa, which is a bulk modulus of 46.6 GPa. Each 1% of volume changes a by 0.28%, b by 0.25% and c by 0.36%, and the angles too. The r²SCAN gap changes by +89 meV when squeezed and by −78 meV when stretched. Those make no single slope, as the top of the valence bands moves to another k-point when squeezed. The squeezed side alone gives a dE/d ln V of −4.43 eV and the stretched side −3.89, and neither counts as a result. The least direct gap changes by +82 meV when squeezed and by −77 meV when stretched, so its dE/d ln V is −3.97 eV and its dE/dP is 85.3 meV per GPa."]}, "run_times": {"this_property": ["r²SCAN relaxation in a fixed cell, 9 runs (52 atoms, 60 k-points): from 1.8 min to 3.3 min (both of those: 8 steps) on 16 vCPUs (Intel Xeon), summing to 23 min.", "r²SCAN single point with band energies, 3 runs (52 atoms): from 60 s (12 k-points, bands at 43 k-points) to 76 s (18 k-points, bands at 42 k-points) on 16 vCPUs (Intel Xeon), summing to 3.5 min.", "Together these used 7.1 vCPU-hours."]}}